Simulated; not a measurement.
{"formula": "AgV4S8", "space_group": "Pm", "property": "plasma frequency and Fermi velocity", "method": {"name": "r²SCAN+rVV10", "program": "The DFT code and BoltzTraP2 26.3.1", "known_error": "In our tests on 28 metals, its plasma frequencies missed the measured ones by 13% in the median and were mostly too high, most of all in the magnets Fe and FeSn, at 1.7 and 2.6 times the measured."}, "notes": ["BoltzTraP2 interpolated the bands from 344 irreducible k-points. The sums over the Fermi surface are at 300 K, without spin–orbit coupling. The plasma frequency is Drude's, unscreened. All electrons are taken to have one mean free path λ, which isn't calculated. Correlations that make electrons heavier are left out.", "These are the figures of the magnetic order that is given, and can change much with that order.", "The remaining notes are on the crystal's structure and ground state.", "Without a U, r²SCAN+rVV10 can turn an insulating sulfide or selenide with moments into a metal, as r²SCAN did GaV₄S₈ in our tests, though most such metals had no gap in HSE06 either.", "r²SCAN+rVV10 can give a metal moments that are too large, or that the real one lacks, and can choose the wrong order."], "caution": "Some of these results are doubtful; see the notes after them.", "values": {"plasma_frequency_eV": 0.81, "rms_fermi_velocity_1e5_m_per_s": 1.73, "resistivity_times_mean_free_path_1e-16_ohm_m2": 135, "lowest_plasma_frequency_eV": 0.08, "highest_plasma_frequency_eV": 1.37, "resistivity_times_mean_free_path_along_best_axis_1e-16_ohm_m2": 48.4, "resistivity_times_mean_free_path_along_worst_axis_1e-16_ohm_m2": null}, "structure": {"cell": {"a": 5.556, "b": 3.195, "c": 13.135, "beta": 97.98}, "sites": [["Ag", "1a", 0, 0, 0], ["V", "1a", 0.0786, 0, 0.2584], ["V", "1a", 0.228, 0, 0.7065], ["V", "1b", 0.5659, 0.5, 0.2573], ["V", "1b", 0.7135, 0.5, 0.7061], ["S", "1a", 0.372, 0, 0.1425], ["S", "1a", 0.4447, 0, 0.3697], ["S", "1a", 0.8512, 0, 0.597], ["S", "1a", 0.9239, 0, 0.8168], ["S", "1b", 0.3481, 0.5, 0.5938], ["S", "1b", 0.4239, 0.5, 0.8217], ["S", "1b", 0.8667, 0.5, 0.1452], ["S", "1b", 0.9418, 0.5, 0.3677]], "relaxed_in": "r²SCAN+rVV10", "starting_structure": "a guess, made by putting other elements into another crystal's structure, and relaxing or resizing it with learned potentials"}, "ground_state": {"method": "r²SCAN+rVV10", "program": "dft", "energy_above_hull_meV_per_atom": 21, "magnetic_order": "antiferromagnetic"}, "notes_on_the_results": {"notes": ["The plasma frequency is 1.37 eV along b, 0.32 along a and 0.08 normal to the ab plane, with a root mean square of 0.81. On their own k-mesh, these sums have 0.15 states per eV and atom at the Fermi level.", "The resistivity times λ is 48.4 × 10⁻¹⁶ Ω m² along b, 672 at 2° from a and 7500 at 2° from the normal to the ab plane, with a harmonic mean of 135. A product of over 999 isn't given as a value, since it is only rough, and the k-mesh's noise can make it far too low.", "A plasma frequency under 0.2 eV may be mostly the k-mesh's noise.", "Its free electrons move almost only along one direction. Such a metal often opens a gap by a Peierls distortion, which needs a larger cell or less symmetry than the relaxation allows.", "The remaining notes are on the crystal's structure and ground state.", "Another structure of this formula, one from Alexandria in space group C2/m, lies 9 meV per atom below the crystal."]}, "run_times": {"this_property": ["r²SCAN+rVV10 single point with band energies, 5 runs (26 atoms, 216 k-points, spin-polarised): from 78 s (bands at 55 k-points) to 5.2 min (bands at 320 k-points) on 16 vCPUs (AMD EPYC), summing to 16 min.", "BoltzTraP2, band interpolation and Boltzmann transport, 3 runs (26 atoms, 10 bands): from 2 s (55 irreducible k-points) to 5 s (344 irreducible k-points) on 4 vCPUs (AMD EPYC), summing to 9 s.", "Together these used 4.3 vCPU-hours."]}}